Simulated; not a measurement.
{"formula": "RbMnH2Cl8", "space_group": "P-1", "property": "refractive index and optical absorption", "method": {"name": "r²SCAN+U+rVV10 by independent particles, moved to HSE06's gap, without excitons, local fields, phonons or spin–orbit coupling", "program": "dft", "known_error": "We have no test on magnets, and in our tests on 54 other crystals with direct gaps over 1.2 eV, it missed the refractive index measured below the gap by 3% on average."}, "notes": ["Those differ slightly, which adds to the error of any difference between the runs, and can by itself fail a check.", "HSE06 can hold up moments and open a false gap in a compound that is really a metal, as many with one d electron or a mixed valence are.", "The onsets share the error of HSE06's gap. In our tests on 44 magnetic insulators of 3d metals, HSE06 missed the measured gap, mostly an edge of absorption, by 0.7 eV on average, and was usually too wide.", "The remaining notes are on the crystal's structure and ground state.", "In our tests on five chlorides and bromides, the gap in r²SCAN with a U was up to 1.5 eV too narrow.", "r²SCAN+U+rVV10 can choose the wrong magnetic order, or give one to a crystal that really has none."], "caution": "Some of these results are doubtful; see the notes after them.", "values": {"refractive_index_at_long_wavelengths": 2.21, "electronic_permittivity": 4.98, "refractive_index_at_589_nm": 2.18, "refractive_index_at_589_nm_by_polarisation": {"at 15° from a": 1.85, "at 17° from c": 2.23, "at 34° from b": 2.46}, "birefringence_at_long_wavelengths": 0.695, "birefringence_at_589_nm": 0.61, "abbe_number": null, "onset_of_direct_absorption_at_1_per_μm_eV": 1.3, "onset_above_band_gap_eV": 0.04, "onset_of_direct_absorption_at_10_per_μm_eV": 1.69, "direct_absorption_at_589_nm_per_μm": 11, "efficiency_of_an_ideal_solar_cell_0.5_μm_thick_by_direct_absorption_percent": 31.9}, "structure": {"cell": {"a": 5.952, "b": 6.437, "c": 7.779, "alpha": 74.76, "beta": 85.81, "gamma": 84.84}, "sites": [["Rb", "1a", 0, 0, 0], ["Mn", "1g", 0, 0.5, 0.5], ["H", "2i", 0.3125, 0.3354, 0.1604], ["Cl", "2i", -0.0145, 0.4793, 0.211], ["Cl", "2i", 0.1662, 0.1624, 0.5749], ["Cl", "2i", 0.3401, 0.6537, 0.4316], ["Cl", "2i", 0.4634, 0.1978, 0.1115]], "relaxed_in": "r²SCAN+U+rVV10 (U = 1.7 eV on Mn)", "starting_structure": "a calculated one from the Alexandria database"}, "ground_state": {"method": "r²SCAN+U+rVV10", "program": "dft", "energy_above_hull_meV_per_atom": 90, "magnetic_order": "antiferromagnetic"}, "notes_on_the_results": {"notes": ["Every transition is moved up by 0.80 eV, which makes the least direct gap 1.30 eV, as in HSE06. The band gap in HSE06 is 1.26 eV, and without phonons nothing is absorbed between the two.", "The transition across r²SCAN+U+rVV10's least direct gap is weak: its Kane energy 2|p|²/m is 0.31 eV, as a mean over polarisations. No transition at that point up to 3.0 eV higher has a mean Kane energy of 1 eV.", "Some polarisation reaches 1 per μm at 1.30 eV, and at 1.93 eV all of them do, a spread of 0.63 eV. The first polarisation lies along a and the last nearly perpendicular to the ab plane, 88° apart.", "Up to 8 eV, the mean ε₂, smoothed by 0.1 eV, has 5 peaks, of which the lowest in energy and the most prominent are 3.4 at 1.4 eV, 2.9 at 2.8 eV, 3.7 at 4.8 eV and 1.1 at 6.8 eV.", "Light of 589 nm lies above the direct gap, so the index there is the real part of a complex one, which we haven't tested and which can change fast with the wavelength. The mean index doesn't rise from 656 nm to 486, where it is 2.22 and 2.06, so it has no Abbe number.", "The mean indices, the absorption, its onsets and the efficiency are from n and k averaged over the three principal polarisations, whose permittivities are the eigenvalues of the complex tensor. The electronic permittivity is the mean of those eigenvalues in the static limit, and so needn't be the mean index squared. At 589 nm the three polarisations have indices of 1.85, 2.24 and 2.45, and coefficients 4πk/λ of 28, 1.3 and 5.0 per μm. The onsets that are given for single polarisations are for linear ones, which needn't be these. Where the polarisations differ much, a real film or powder can be far from their mean, depending on its grains' size and orientation.", "Sunlight (AM1.5G) offers 37.0 mA/cm² above the band gap of 1.26 eV, of which a film 500 nm thick on a mirror, with no reflection at its front, absorbs 35.8. With only the radiative loss of a perfect absorber with that gap, a film's efficiency would be 31.9%. That is as uncertain as the absorption near the edge.", "The shift exceeds the gap that it corrects, so the strength of the absorption near the edge is uncertain. Where that absorption is strong, the index is uncertain too, even at long wavelengths. In a magnet one shift for all transitions is crude, and those within an ion's own shell, which colour many such crystals, are missing.", "The remaining notes are on the crystal's structure and ground state.", "The crystal's relaxation moved far from the starting structure.", "The crystal's strongest bonds, judged by their lengths, formed layers before its relaxation, and now form a three-dimensional network."]}, "run_times": {"this_property": ["HSE06 single point with band energies (24 atoms, 16 k-points, bands at 7 k-points, spin-polarised): 89 s on 32 vCPUs (Intel Xeon).", "PBEsol+U single point (24 atoms, 9 k-points, spin-polarised): 15 s on 4 vCPUs (Intel Xeon).", "PBEsol+U single point, 5 runs (24 atoms, 9 k-points, spin-polarised): 13 to 17 s each on 16 vCPUs (Intel Xeon), summing to 75 s.", "PBEsol+U search for the lowest filling of the orbitals (24 atoms, 9 k-points, spin-polarised, light settings): 29 s on 4 vCPUs (Intel Xeon).", "HSE06 single point with band energies (24 atoms, 16 k-points, bands at 7 k-points, spin-polarised): 12 min on 32 vCPUs (Intel Xeon).", "r²SCAN+U+rVV10 single point with independent-particle optics, 2 runs (24 atoms, 84 k-points, spin-polarised): 2.4 min (1 k-point for the optics, 46 empty bands) and 46 min (115 empty bands, k·p interpolation between the k-points) on 16 vCPUs (Intel Xeon).", "Together these used 20 vCPU-hours."]}}